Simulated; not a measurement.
{"formula": "Zn3SeS2", "space_group": "Cc", "property": "Seebeck coefficient against doping and temperature", "of": {"carriers": "electrons"}, "method": {"name": "Boltzmann equation at a constant relaxation time, on r²SCAN's bands with spin–orbit coupling", "program": "The DFT code and BoltzTraP2 26.3.1"}, "notes": ["BoltzTraP2 interpolated the bands from 293 k-points that symmetry leaves distinct, and misses further points near the edges by about 1 meV.", "Each mass is that of one parabolic band with as many electrons and the same conductivity or Seebeck coefficient.", "The values without an axis are for grains of all orientations side by side. In so low a symmetry the axes are the conductivity's principal ones, which are found anew at each doping and temperature.", "While one sign of carrier conducts, the coefficient depends on how the relaxation time changes with energy, and not on its length. The second set of values has scattering in proportion to the density of states, which in doped crystals missed measurements by more, nearly always falling short, and sometimes had the wrong sign.", "The highest power factor is sought among the dopings of 10¹⁷ to 10²¹ per cm³ that give the coefficient the carriers' own sign, and leave the Fermi level within 0.5 eV of the gap.", "Doping only moves the Fermi level in the static crystal's bands, which is crude at 10²¹ per cm³. Phonon drag and polarons are left out, and whether the crystal can be so doped or so heated isn't calculated.", "The remaining notes are on the crystal's structure and ground state.", "The gap in r²SCAN is typically 20 to 30% too narrow, by our tests."], "caution": "Some of these results are doubtful; see the notes after them.", "structure": {"cell": {"a": 6.712, "b": 11.63, "c": 6.71, "beta": 109.46}, "sites": [["Zn", "4a", 0, 0.0828, 0], ["Zn", "4a", 0.0152, 0.2437, 0.5009], ["Zn", "4a", 0.0183, 0.4102, 0.0132], ["Se", "4a", 0.386, 0.0848, 0.1288], ["S", "4a", 0.3857, 0.2524, 0.6301], ["S", "4a", 0.3865, 0.417, 0.1297]], "relaxed_in": "r²SCAN", "starting_structure": "a calculated one from the Alexandria database"}, "values": {"net_doping_per_cm3": [1e+18, 1e+19, 1e+20, 1e+21], "seebeck_coefficient_microvolt_per_K": {"300 K": [-270, -104, -27, null], "600 K": [-360, -175, -55, null], "900 K": [-415, -225, -80, null]}, "seebeck_coefficient_with_scattering_by_density_of_states_microvolt_per_K": {"300 K": [-221, -69, -10, null], "600 K": [-307, -127, -21, null], "900 K": [-358, -170, -35, null]}, "seebeck_coefficient_by_axis_microvolt_per_K": {"best conducting": {"300 K": [-270, -104, -27, null], "600 K": [-360, -175, -55, null], "900 K": [-415, -225, -80, null]}, "second": {"300 K": [-270, -104, -27, null], "600 K": [-360, -175, -54, null], "900 K": [-415, -225, -80, null]}, "third": {"300 K": [-270, -104, -27, null], "600 K": [-360, -176, -55, null], "900 K": [-415, -225, -81, null]}}, "conductivity_over_relaxation_time_1e18_per_ohm_m_s": {"300 K": [0.16, 1.5, 12, null], "600 K": [0.15, 1.4, 11, null], "900 K": [0.14, 1.3, 11, null]}, "conductivity_over_relaxation_time_by_axis_1e18_per_ohm_m_s": {"best conducting": {"300 K": [0.16, 1.5, 12, null], "600 K": [0.15, 1.4, 11, null], "900 K": [0.14, 1.4, 11, null]}, "second": {"300 K": [0.16, 1.5, 12, null], "600 K": [0.15, 1.4, 11, null], "900 K": [0.14, 1.3, 11, null]}, "third": {"300 K": [0.16, 1.5, 12, null], "600 K": [0.15, 1.4, 11, null], "900 K": [0.14, 1.3, 11, null]}}, "fermi_level_above_the_conduction_band_bottom_eV": {"300 K": [-0.01, 0.09, 0.38, null], "600 K": [-0.08, 0.06, 0.38, null], "900 K": [-0.18, 0.02, 0.36, null]}, "conductivity_mass_in_electron_masses": {"300 K": [0.18, 0.19, 0.24, null], "600 K": [0.19, 0.2, 0.25, null], "900 K": [0.2, 0.21, 0.25, null]}, "seebeck_mass_in_electron_masses": {"300 K": [0.17, 0.18, 0.2, null], "600 K": [0.18, 0.18, 0.2, null], "900 K": [0.18, 0.18, 0.2, null]}, "highest_power_factor_over_relaxation_time_1e10_W_per_m_K2_s": {"300 K": 1.7, "600 K": 4.6, "900 K": 8.2}, "doping_at_that_power_factor_per_cm3": {"300 K": 6e+18, "600 K": 2e+19, "900 K": 3e+19}, "seebeck_coefficient_at_that_power_factor_microvolt_per_K": {"300 K": -134, "600 K": -134, "900 K": -137}, "gap_of_these_bands_eV": 2.32}, "ground_state": {"method": "r²SCAN", "program": "dft", "energy_above_hull_meV_per_atom": 6, "magnetic_order": "none"}, "notes_on_the_results": {"notes": ["The bands have a gap of 2.32 eV, against a gap of 2.37 eV without spin–orbit coupling.", "Within 0.3 eV of their bottom, the conduction bands have minima at Γ (one valley).", "A null Seebeck coefficient at one doping is where the Fermi level would lie over 0.5 eV beyond the gap, which wasn't calculated."], "on_the_method": {"known_error": "In our only tests with gaps over 1 eV in r²SCAN, on three oxides and TiCoSb, whose gaps reach 2.2 eV, it fell short of all 14 measured coefficients, typically by a third."}}, "run_times": {"this_property": ["r²SCAN+SOC single point with band energies, 3 runs (12 atoms, 36 k-points): from 41 s (bands at 55 k-points) to 89 s (bands at 164 k-points) on 16 vCPUs (AMD EPYC), summing to 3.1 min.", "BoltzTraP2, band interpolation and Boltzmann transport (12 atoms, 14 bands, 293 irreducible k-points): 7 s on 4 vCPUs (AMD EPYC).", "BoltzTraP2, band interpolation and search for valleys (12 atoms, 14 bands, 293 irreducible k-points): 4 s on 4 vCPUs (AMD EPYC).", "Together these used 50 vCPU-minutes."]}}